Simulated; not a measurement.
{"material": "amorphous SiO₂/largely crystalline HfO₂ with an oxide layer of Dy, at 3.6×10¹⁴ cations/cm²", "family": "thinner and thicker dipole layers between amorphous silica and largely crystalline hafnia", "design": {"dopant": "Dy", "codopant": null, "share": 50, "cations": 4}, "added_cations_1e14_per_cm2": {"Dy": 3.63}, "method": "Learned potentials made this structure. NEP89 quenched the two films, and PET-MAD relaxed them, and then, with every mass set to 25 u, melted the middle of the stack at 5000 K, held it at 3200 K for 4.5 ps, cooled it to 1400 K in 9 ps and then to 100 K, and relaxed it. r²SCAN in our DFT code at 500 eV (PAW, Γ point, dipole correction) then relaxed it for up to 12 steps, towards 0.12 eV/Å. Atoms tagged 0 stayed where the potentials put them, and those tagged 2 moved as one body. The undoped stacks' and crystalline oxides' values were calculated beforehand in our DFT code, with the same PAW files. A threshold shift is the vacuum step of a blank, which is the same stack with a layer of HfO₂, less this stack's. The learned potential is poor for open 4f shells, so it melted Y in place of Dy, and only the DFT relaxation tells the two apart. There Dy is trivalent, with its 4f electrons held in the core, so their levels are left out of the gap. The blank's layer has as many cations as this one. What HSE06 adds to the blank is taken from a blank with eight. No cell was tested for whether bonds still join the silica to the hafnia.", "check_against_measurements": "At this dose the method failed its check. With La, Al and Y, mean shifts from the blank were 0.165 V off, where predicting no shift gives 0.166, though the three came out in the measured order. From the stack with no layer, which wasn't the check's zero, they were 0.05 V off. The measured values were interpolated or scaled from other doses, and the other elements and quantities are unchecked at this one. Measured with Dy alone, in other stacks: about −0.25 V from a 1 nm cap, of which an unknown share reached the interface (Van Elshocht et al., Journal of Vacuum Science and Technology B 27, 209, 2009).", "limits": "There is no silicon channel, gate metal or fixed charge, and the layer was put at the interface by hand. The potentials have no explicit long-range electrostatics. PET-MAD's energies favour large dipoles more than r²SCAN's do, so it probably exaggerates differences between layers. The slab's free faces can set its gap. The melt's height is fixed by an assumed volume for each oxide, which the added thickness mostly repeats.", "note": "This is one small glass. Its step scatters from glass to glass by 0.6 to 1.2 V, depending on the layer, so only the mean of many is a prediction. A state's shares are as our DFT code divides it among the atoms, and another division would give other shares.", "caution": "Some of these results are doubtful; see the notes after them.", "zero_of_the_shifts": "The blank only adds HfO₂ to HfO₂, which should shift nothing, yet its vacuum step lies 0.21 ± 0.05 V from that of the stack with no layer, for an unknown cause. So the zero of these shifts is unsure by about that much, and those from the blank were mostly more negative than the measured ones. This layer's mean shift is negative from the blank and positive from the stack with no layer, so the calculation doesn't show which way it moves a threshold.", "threshold_shift_of_all_cells_V": {"mean": -0.096, "standard_error": 0.072, "cells": 127, "mean_from_the_stack_with_no_layer": 0.116}, "r2SCAN": {"vacuum_step_hafnia_less_silica_eV": -0.874, "slab_gap_eV": 3.95, "highest_filled_state_shares": {"O": 0.95, "Si": 0.01, "Hf": 0.02, "Dy": 0.01}, "lowest_empty_state_shares": {"O": 0.44, "Si": 0.01, "Hf": 0.55, "Dy": 0.01}, "threshold_shift_V": 0.189, "largest_force_left_eV_per_angstrom": 0.079, "dopants": {"Dy": {"effective_coordination_number": 4.37, "oxygen_bond_angstrom": 2.229, "share_of_its_oxygens_on_Si": 0.75, "share_of_its_oxygens_on_Hf": 0.55}}, "Si_O_Si_bridges": 34, "oxygens_on_one_Si": 28, "O_O_bonds": 0}, "structure_from_the_learned_potentials": {"cell_angstrom": [10.5, 10.5, 28.0], "elements": "O O O Si O Si Si Si O O O O O O Si O Si Si O O O O O O Si O Si O O Si Si Si O Si O O O Si Si O O O O O O O O Si O O O Si O Si O O O O O O Si O Si O Si O Si O Si O Si O O O O O O O Hf O O O O O O Hf Hf Hf O Hf O Hf O O Hf O O O O O O O O O O Hf O O Hf O O O O Hf O Hf Hf O O O O Hf O Hf O O Hf O O O Hf Hf O O Hf Hf Hf Hf O Hf Hf O O Hf Dy O O Dy O O Dy O O Dy", "tags": "1010001111111110011110001100010101011111001110111010111000000010011100001121121121221222111112221212112112221122111122222121122111112122222122211111111111", "positions_angstrom": [[3.976, 7.988, 11.002], [4.009, 0.845, 5.874], [1.577, 1.296, 12.158], [4.506, 9.771, 5.989], [3.148, 3.468, 6.342], [2.521, 4.906, 6.938], [3.219, 4.816, 9.903], [9.053, 2.944, 9.427], [5.39, 10.118, 12.427], [9.532, 2.045, 12.901], [5.364, 9.145, 14.887], [10.151, 10.343, 11.615], [1.839, 5.535, 10.384], [8.193, 8.714, 12.68], [5.408, 0.05, 14.024], [4.399, 2.02, 8.234], [7.486, 9.611, 6.18], [3.965, 1.798, 9.803], [2.325, 8.778, 14.324], [3.198, 3.201, 10.239], [7.664, 0.406, 11.282], [7.993, 0.663, 6.039], [10.472, 0.589, 6.424], [8.596, 8.468, 5.766], [6.061, 0.327, 11.101], [7.926, 5.146, 12.988], [9.773, 7.464, 6.322], [3.448, 8.718, 5.278], [9.188, 4.302, 8.452], [4.906, 1.448, 17.783], [3.411, 1.947, 6.937], [8.604, 5.218, 14.503], [0.634, 7.739, 5.433], [0.03, 1.455, 11.762], [2.069, 1.305, 7.595], [4.665, 0.198, 16.79], [10.211, 8.709, 15.184], [8.684, 9.615, 11.482], [10.152, 9.99, 16.125], [7.89, 3.555, 10.388], [2.666, 6.396, 6.23], [0.243, 10.16, 8.819], [8.884, 8.752, 10.081], [5.317, 1.745, 10.791], [9.812, 6.048, 10.884], [9.349, 5.873, 6.249], [5.822, 9.846, 9.874], [0.827, 6.593, 11.044], [0.954, 8.032, 10.157], [8.902, 1.745, 8.318], [3.178, 0.45, 10.17], [9.834, 4.478, 6.963], [4.605, 5.456, 10.417], [3.712, 5.383, 13.929], [10.236, 2.374, 10.412], [1.863, 9.152, 7.118], [10.144, 7.732, 7.899], [6.03, 9.548, 5.408], [9.42, 3.087, 6.158], [0.948, 4.583, 7.112], [9.185, 1.55, 6.717], [3.348, 5.159, 8.295], [5.111, 6.997, 10.447], [7.209, 9.273, 7.743], [2.166, 7.961, 6.004], [2.423, 5.908, 14.89], [10.248, 8.669, 9.214], [6.538, 6.816, 11.284], [1.078, 0.036, 7.479], [4.611, 9.432, 7.587], [5.838, 8.989, 8.541], [5.655, 7.423, 8.93], [1.614, 2.929, 14.576], [7.836, 6.439, 15.173], [1.756, 4.5, 22.67], [3.064, 8.918, 17.395], [1.215, 0.036, 16.422], [4.195, 0.991, 22.72], [8.377, 1.931, 14.439], [0.352, 6.301, 16.606], [1.791, 2.753, 20.713], [8.345, 1.206, 18.662], [1.755, 1.0, 22.666], [7.008, 7.994, 22.67], [5.968, 2.591, 17.159], [5.633, 4.494, 21.196], [0.385, 4.497, 21.194], [8.301, 6.243, 22.294], [6.594, 1.112, 14.212], [1.046, 4.306, 15.767], [0.25, 2.998, 17.02], [5.238, 8.601, 17.202], [0.474, 4.547, 19.148], [4.198, 4.493, 22.72], [5.632, 0.992, 21.198], [9.446, 0.996, 22.722], [1.115, 7.213, 12.506], [1.793, 9.745, 20.712], [4.333, 4.107, 14.796], [9.449, 4.495, 22.72], [10.224, 5.416, 14.325], [5.816, 4.486, 19.026], [9.764, 2.748, 20.904], [0.612, 7.893, 19.1], [9.874, 9.617, 17.698], [8.299, 9.743, 22.296], [9.769, 9.748, 20.906], [4.516, 2.743, 20.907], [8.036, 9.731, 18.716], [0.901, 0.978, 19.074], [7.043, 6.246, 20.711], [9.767, 6.245, 20.901], [5.732, 1.022, 19.101], [6.852, 6.252, 18.594], [8.357, 3.749, 15.171], [7.993, 5.405, 11.099], [8.298, 2.745, 22.297], [4.518, 9.742, 20.904], [7.044, 9.739, 20.713], [7.008, 4.497, 22.667], [1.757, 7.994, 22.664], [7.389, 2.916, 18.65], [1.794, 6.242, 20.708], [2.957, 10.069, 15.599], [9.211, 0.653, 15.598], [4.518, 6.243, 20.904], [0.382, 0.998, 21.197], [8.462, 7.49, 18.617], [2.451, 4.376, 17.26], [8.322, 4.776, 18.3], [1.386, 9.621, 18.497], [1.551, 2.907, 18.471], [9.449, 7.993, 22.717], [3.48, 2.16, 18.003], [0.385, 7.994, 21.192], [5.636, 7.992, 21.197], [3.049, 6.242, 22.292], [3.048, 2.744, 22.295], [4.198, 7.992, 22.721], [10.093, 6.208, 18.374], [3.049, 9.741, 22.294], [7.041, 2.743, 20.714], [7.005, 0.994, 22.667], [0.902, 7.232, 14.539], [6.641, 7.479, 13.672], [7.005, 9.442, 17.14], [5.517, 6.558, 17.023], [4.536, 4.419, 16.908], [4.783, 6.534, 13.734], [3.106, 4.702, 12.612], [2.474, 9.428, 11.503], [5.791, 8.073, 19.07], [3.925, 0.756, 14.208], [3.039, 2.654, 13.125]]}, "structure_after_r2SCAN": {"cell_angstrom": [10.5, 10.5, 28.0], "elements": "O O O Si O Si Si Si O O O O O O Si O Si Si O O O O O O Si O Si O O Si Si Si O Si O O O Si Si O O O O O O O O Si O O O Si O Si O O O O O O Si O Si O Si O Si O Si O Si O O O O O O O Hf O O O O O O Hf Hf Hf O Hf O Hf O O Hf O O O O O O O O O O Hf O O Hf O O O O Hf O Hf Hf O O O O Hf O Hf O O Hf O O O Hf Hf O O Hf Hf Hf Hf O Hf Hf O O Hf Dy O O Dy O O Dy O O Dy", "tags": "1010001111111110011110001100010101011111001110111010111000000010011100001121121121221222111112221212112112221122111122222121122111112122222122211111111111", "positions_angstrom": [[4.075, 8.006, 11.041], [4.009, 0.845, 5.874], [1.688, 1.512, 12.17], [4.506, 9.771, 5.989], [3.148, 3.468, 6.342], [2.521, 4.906, 6.938], [3.314, 4.848, 9.91], [9.092, 2.949, 9.424], [5.697, 10.263, 12.418], [9.644, 2.243, 12.797], [5.565, 9.479, 14.892], [10.314, 10.475, 11.577], [1.94, 5.549, 10.425], [8.359, 8.945, 12.69], [5.711, 0.341, 13.947], [4.399, 2.02, 8.234], [7.486, 9.611, 6.18], [4.033, 1.818, 9.818], [2.573, 9.115, 14.008], [3.304, 3.24, 10.288], [7.836, 0.516, 11.076], [7.993, 0.663, 6.039], [10.472, 0.589, 6.424], [8.596, 8.468, 5.766], [6.227, 0.41, 11.003], [8.121, 5.293, 12.994], [9.773, 7.464, 6.322], [3.448, 8.718, 5.278], [9.188, 4.302, 8.452], [5.39, 1.935, 17.676], [3.411, 1.947, 6.937], [8.852, 5.5, 14.468], [0.634, 7.739, 5.433], [0.169, 1.597, 11.706], [2.069, 1.305, 7.595], [4.934, 0.646, 16.82], [10.571, 9.109, 15.109], [8.846, 9.757, 11.431], [10.595, 10.405, 16.031], [7.979, 3.577, 10.44], [2.666, 6.396, 6.23], [0.243, 10.16, 8.819], [9.0, 8.756, 10.128], [5.453, 1.804, 10.702], [9.927, 6.09, 10.884], [9.349, 5.873, 6.249], [5.873, 9.851, 9.875], [0.939, 6.654, 11.012], [1.072, 8.031, 10.06], [8.902, 1.745, 8.318], [3.263, 0.491, 10.252], [9.834, 4.478, 6.963], [4.729, 5.471, 10.36], [3.946, 5.631, 13.859], [10.362, 2.441, 10.319], [1.863, 9.152, 7.118], [10.144, 7.732, 7.899], [6.03, 9.548, 5.408], [9.42, 3.087, 6.158], [0.948, 4.583, 7.112], [9.185, 1.55, 6.717], [3.348, 5.159, 8.295], [5.2, 7.019, 10.472], [7.209, 9.273, 7.743], [2.166, 7.961, 6.004], [2.637, 6.216, 14.737], [10.317, 8.659, 9.205], [6.655, 6.874, 11.272], [1.078, 0.036, 7.479], [4.611, 9.432, 7.587], [5.838, 8.989, 8.541], [5.655, 7.423, 8.93], [1.805, 3.283, 14.453], [8.064, 6.719, 15.112], [2.317, 4.974, 22.562], [3.48, 9.192, 17.209], [1.687, 0.383, 16.252], [4.756, 1.465, 22.612], [8.647, 2.247, 14.428], [0.692, 6.714, 16.48], [2.352, 3.227, 20.605], [8.837, 1.643, 18.571], [2.316, 1.474, 22.558], [7.569, 8.468, 22.563], [6.488, 3.01, 17.0], [6.194, 4.968, 21.089], [0.945, 4.97, 21.086], [8.862, 6.717, 22.186], [6.916, 1.35, 14.166], [1.297, 4.636, 15.682], [0.651, 3.35, 17.026], [5.656, 9.051, 17.154], [1.001, 5.038, 19.046], [4.759, 4.967, 22.613], [6.193, 1.466, 21.09], [10.006, 1.47, 22.614], [1.256, 7.399, 12.415], [2.354, 10.218, 20.604], [4.622, 4.437, 14.771], [10.009, 4.969, 22.612], [10.45, 5.764, 14.248], [6.34, 4.931, 18.916], [10.325, 3.222, 20.796], [1.122, 8.35, 18.986], [10.349, 10.082, 17.616], [8.86, 10.217, 22.188], [10.33, 10.222, 20.799], [5.077, 3.217, 20.799], [8.476, 10.162, 18.586], [1.497, 1.425, 18.951], [7.604, 6.719, 20.603], [10.328, 6.719, 20.793], [6.24, 1.524, 18.988], [7.33, 6.697, 18.472], [8.748, 4.055, 15.214], [8.107, 5.45, 11.089], [8.859, 3.219, 22.189], [5.078, 10.216, 20.796], [7.605, 10.213, 20.605], [7.568, 4.971, 22.559], [2.318, 8.468, 22.556], [7.903, 3.349, 18.512], [2.354, 6.716, 20.6], [3.359, 10.236, 15.398], [9.649, 1.074, 15.534], [5.079, 6.716, 20.796], [0.942, 1.472, 21.089], [8.935, 7.965, 18.49], [2.801, 4.802, 17.058], [8.826, 5.258, 18.211], [1.876, 10.065, 18.36], [2.049, 3.389, 18.38], [10.01, 8.467, 22.609], [4.082, 2.847, 17.946], [0.945, 8.468, 21.084], [6.197, 8.466, 21.089], [3.609, 6.716, 22.185], [3.608, 3.218, 22.187], [4.758, 8.466, 22.613], [10.557, 6.678, 18.302], [3.61, 10.215, 22.187], [7.602, 3.217, 20.606], [7.565, 1.467, 22.559], [1.125, 7.53, 14.458], [6.83, 7.711, 13.624], [7.408, 9.963, 17.013], [5.928, 7.017, 16.969], [4.925, 4.826, 16.848], [4.948, 6.841, 13.654], [3.382, 4.9, 12.553], [2.555, 9.412, 11.588], [6.333, 8.561, 18.98], [4.252, 1.076, 14.129], [3.196, 2.849, 13.013]]}, "notes_on_the_results": {"known_limit": "Where our DFT code holds a lanthanide's 4f shell in the core, it uses pslibrary's PAW files with an added f projector. That projector was set by agreement with VASP, so a repeat in VASP isn't wholly independent. "}, "run_times": ["melt and quench of 2 cells with the learned potential PET-MAD, 64 runs (154 atoms): 2,453 to 8,651 s each on 4 vCPUs (AMD EPYC, Intel Xeon).", "r²SCAN relaxation in our DFT code, 128 runs (154 atoms): 119 to 1,497 s each on 16 vCPUs (AMD EPYC, Intel Xeon).", "HSE06 single point in our DFT code, 4 runs (154 atoms): 420 to 805 s each on 16 vCPUs (AMD EPYC, Intel Xeon)."]}